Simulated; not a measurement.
{"formula": "LiCl", "space_group": "Fm-3m", "property": "electronic permittivity and Born charges", "method": {"name": "HSE06 perturbation theory, with the ions held, on the structure from r²SCAN", "program": "dft", "known_error": "In our tests of HSE06 on 19 crystals without moments, the electronic permittivity was typically 2% from the measured one, and at worst 35% too low."}, "notes": ["The indices and the reflectance, at normal incidence, hold well below the gap and above the vibrations, and the polarisability is by Clausius and Mossotti's relation.", "The structure's stability wasn't tested in HSE06.", "The remaining notes are on the crystal's structure and ground state.", "The gap of a halide in r²SCAN is typically 25 to 35% too narrow, by our tests."], "structure": {"cell": {"a": 5.113}, "sites": [["Li", "4a", 0, 0, 0], ["Cl", "4b", 0.5, 0.5, 0.5]], "relaxed_in": "r²SCAN", "starting_structure": "a measured one from the Crystallography Open Database"}, "values": {"electronic_permittivity": 2.83, "refractive_index": 1.68, "principal_refractive_indices": [1.682, 1.682, 1.682], "birefringence": 0.0, "reflectance_below_the_gap": 0.065, "electronic_polarisability_Å3_per_formula_unit": 3.02, "electronic_permittivity_tensor": [[2.83, 0, 0], [0, 2.83, 0], [0, 0, 2.83]], "born_charges_e": [{"site": "Li", "mean": 1.19}, {"site": "Cl", "mean": -1.19}]}, "measured": ["The measured electronic permittivity is 2.78 (quoted by Onishi and Fu, arXiv:2406.06783, 2024).", "The measured refractive index is 1.662, for light of 589 nm, by the immersion method (quoted by Li, Journal of Physical and Chemical Reference Data, 1976).", "An index that is measured with visible or near-infrared light lies above its long-wavelength limit, and the more so the nearer the light is to the gap.", "Measured: electronic permittivity 2.75 (NaCl structure, 290 K).", "Measured: electronic permittivity 2.7 (NaCl type, infrared reflectivity oscillator fit).", "Measured: electronic permittivity 2.79.", "Measured: refractive index 1.662 (at 589 nm, 298 K)."], "ground_state": {"method": "r²SCAN", "program": "dft", "energy_above_hull_meV_per_atom": 0, "magnetic_order": "none"}, "run_times": {"this_property": ["HSE06 single point (2 atoms, 4×4×4 k-mesh): 4 s on 16 vCPUs (Intel Xeon).", "HSE06 DFPT permittivity and Born charges with their ground state (2 atoms, 4×4×4 k-mesh, further k-points of its own for the field's response): 8 s on 16 vCPUs (Intel Xeon).", "Together these used 3.2 vCPU-minutes."]}}